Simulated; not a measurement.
{"formula": "Sr2CaSn9", "space_group": "P4/mmm", "property": "Bader charges", "method": {"name": "r²SCAN, with Bader's analysis of the density", "program": "our DFT code", "known_error": "In our tests on over 100 crystals, our DFT code's and VASP's mean charges of an element differed by 0.01 e in the median, and by about 0.3 e at most, in perchlorates, where our DFT code's match a calculation with all the electrons."}, "notes": ["A Bader charge is not an oxidation state: in a salt it's usually smaller, and in an alloy it also counts how the atoms share the space.", "Our own script averages the atoms' charges, and gives any maximum of the density on a bond between two like atoms of a non-metal or metalloid to those atoms.", "Electrons between the atoms, as in an electride, count as an atom's unless the density has a maximum there.", "The values leave out spin–orbit coupling.", "The remaining notes are on the crystal's structure and ground state.", "r²SCAN puts grey tin, the reference for Sn, about 0.1 eV per atom too far below white tin, the metal (against the real difference in Mehl et al., arXiv:2010.07168). So a metal's formation energy can be about 0.1 eV too high for each Sn atom, as our fit to measured intermetallics also finds, with a wide scatter. That changes its energy above the hull only where elemental Sn is a competing phase."], "values": {"mean_charges_e": {"Sr": 1.28, "Ca": 1.33, "Sn": -0.43}, "mean_basin_volumes_Å3": {"Sr": 18.8, "Ca": 14.6, "Sn": 31.3}}, "structure": {"cell": {"a": 4.808, "c": 14.46}, "sites": [["Sr", "2g", 0, 0, 0.3309], ["Ca", "1a", 0, 0, 0], ["Sn", "1c", 0.5, 0.5, 0], ["Sn", "2e", 0, 0.5, 0.5], ["Sn", "2h", 0.5, 0.5, 0.3316], ["Sn", "4i", 0, 0.5, 0.1615]], "relaxed_in": "r²SCAN", "starting_structure": "a calculated one from the Alexandria database"}, "ground_state": {"method": "r²SCAN", "program": "our DFT code", "energy_above_hull_meV_per_atom": 77, "magnetic_order": "none"}, "run_times": {"this_property": ["Our DFT code, r²SCAN single point with Bader charges (12 atoms, 256 k-points): 34 s on 4 vCPUs (AMD EPYC)."]}}